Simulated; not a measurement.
{"formula": "C8H12O4S", "space_group": "P2_1", "property": "refractive index and optical absorption", "method": {"name": "r²SCAN+rVV10 by independent particles, moved to HSE06's gap, without excitons, local fields, phonons or spin–orbit coupling", "program": "dft", "known_error": "In our tests on three crystals of molecules or rare-gas atoms the refractive index was 6 to 9% too high, partly because their relaxed cells are denser than the measured ones."}, "notes": ["The onsets rest on HSE06's gap, which is too narrow in such crystals, and leave out excitons, which lower a real edge and so take back much of that error, or reverse it. In our two tests, that gap lay 0.3 and 0.4 eV above the measured edge of absorption.", "Coordinates of k are in the reciprocal axes of the conventional cell.", "The remaining notes are on the crystal's structure and ground state.", "In a crystal of molecules, the gap in r²SCAN+rVV10 was typically 35 to 45% narrower than by G₀W₀ in our tests."], "caution": "Some of these results are doubtful; see the notes after them.", "values": {"refractive_index_at_long_wavelengths": 1.63, "electronic_permittivity": 2.67, "refractive_index_at_589_nm": 1.65, "refractive_index_at_589_nm_by_polarisation": {"along b": 1.61, "along c": 1.63, "perpendicular to the bc plane": 1.71}, "birefringence_at_long_wavelengths": 0.094, "birefringence_at_589_nm": 0.099, "abbe_number": 58, "onset_of_direct_absorption_at_1_per_μm_eV": 5.43, "onset_above_band_gap_eV": 0.14, "onset_of_direct_absorption_at_10_per_μm_eV": 6.95, "direct_absorption_at_589_nm_per_μm": 0, "efficiency_of_an_ideal_solar_cell_0.5_μm_thick_by_direct_absorption_percent": 0.0}, "structure": {"cell": {"a": 6.436, "b": 9.194, "c": 7.746, "beta": 105.57}, "sites": [["C", "2a", 0.0737, 0.003, 0.1495], ["C", "2a", 0.0924, 0.9002, 0.0004], ["C", "2a", 0.0992, 0.9248, 0.3297], ["C", "2a", 0.2549, 0.2215, 0.4634], ["C", "2a", 0.3522, 0.1036, 0.3726], ["C", "2a", 0.3904, 0, 0.8688], ["C", "2a", 0.4079, 0.6207, 0.5995], ["C", "2a", 0.458, 0.8862, 0.0128], ["H", "2a", 0.0211, 0.4615, 0.6038], ["H", "2a", 0.0394, 0.3217, 0.0289], ["H", "2a", 0.0809, 0.5599, 0.8945], ["H", "2a", 0.0889, 0.8069, 0.3159], ["H", "2a", 0.0814, 0.2057, 0.4399], ["H", "2a", 0.2807, 0.3273, 0.4091], ["H", "2a", 0.3309, 0.2239, 0.6074], ["H", "2a", 0.326, 0.6153, 0.4566], ["H", "2a", 0.3489, 0.5338, 0.6693], ["H", "2a", 0.3719, 0.7264, 0.6487], ["H", "2a", 0.4578, 0.9733, 0.7575], ["H", "2a", 0.4498, 0.1059, 0.9234], ["O", "2a", 0.2489, 0.1033, 0.1834], ["O", "2a", 0.2917, 0.822, 0.0587], ["O", "2a", 0.3113, 0.9624, 0.431], ["O", "2a", 0.3588, 0.3489, 0.9187], ["S", "2a", 0.1003, -0.006, 0.7939]], "relaxed_in": "r²SCAN+rVV10", "starting_structure": "a measured one from the Crystallography Open Database"}, "ground_state": {"method": "r²SCAN+rVV10", "program": "dft", "energy_above_hull_meV_per_atom": 197, "magnetic_order": "none"}, "notes_on_the_results": {"notes": ["Every transition is moved up by 1.11 eV, which makes the least direct gap 5.34 eV, as in HSE06. The band gap in HSE06 is 5.29 eV, and without phonons nothing is absorbed between the two.", "The transition across r²SCAN+rVV10's least direct gap, at the zone-boundary point k = (0.5, 0, −0.5), is weak: its Kane energy 2|p|²/m is 0.02 eV, as a mean over polarisations. The first transition at that point whose mean Kane energy is 1 eV or more lies 2.51 eV higher.", "Some polarisation reaches 1 per μm at 5.36 eV, but from 5.74 to 5.99 eV none does, and only at 6.11 eV do they all. The first polarisation lies at 3° from a and the last along b, 90° apart. In between, the strongest absorption falls back to 0.02 per μm, at 5.88 eV.", "Up to 12 eV, the mean ε₂, smoothed by 0.1 eV, has peaks of 0.30 at 6.3 eV, 0.56 at 7.0 eV, 1.8 at 7.8 eV and 2.9 at 10.7 eV.", "A weaker band lies below the main absorption, and the onset at 1 per μm may be either's.", "The remaining notes are on the crystal's structure and ground state.", "Its volume ends 6% smaller than in the measured structure from which it began. The calculation leaves out thermal and zero-point expansion."]}, "run_times": {"this_property": ["HSE06 single point with band energies (50 atoms, 12 k-points, bands at 6 k-points): 20 s on 16 vCPUs (AMD EPYC).", "r²SCAN+rVV10 single point with independent-particle optics (50 atoms, 40 k-points, 187 bands, k·p interpolation between the k-points): 38 s on 16 vCPUs (AMD EPYC).", "r²SCAN+rVV10 single point with independent-particle optics (50 atoms, 40 k-points, 1 k-point for the optics, 73 empty bands): 29 s on 16 vCPUs (AMD EPYC).", "Together these used 23 vCPU-minutes."]}}